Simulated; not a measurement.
{"property": "adsorption energy", "adsorbate": "C4F8", "adsorbate_name": "octafluorocyclobutane", "adsorbate_formula": "C4F8", "surface": "bare bixbyite In₂O₃(111)", "series": ["Adsorption of the fluorocarbons on bare bixbyite In₂O₃(111), changing the carbon frame", "Adsorption of C4F8 on bare oxides, changing the oxide", "Adsorption of C4F8 on bixbyite In₂O₃(111), changing how the surface is ended"], "definition": "The energy of the slab with one adsorbate, less those of the relaxed clean slab and the free adsorbate, so that a negative one means binding. It has no zero-point, thermal or spin–orbit term.", "method": "Plane-wave PAW DFT, with a dipole correction and Gaussian smearing of 0.01 eV, extrapolated to none. r²SCAN+rVV10 relaxed the slabs at a cutoff of 570 eV with the Γ point. rev-vdW-DF2, RPBE-D3, HSE06-D3 and ωB97M-V are self-consistent single points on those structures, at 510 eV (570 for ωB97M-V). D3 is the dftd3 library's, with zero damping for RPBE and Becke–Johnson damping for HSE06. The free adsorbate is in a box, at Γ, relaxed from a conformer that the learned potential OrbMol chose. The DFT code's cutoffs are the middle of a smooth edge, and its single points have its search for lower electronic states. The slab's runs have no spin, and that with the adsorbate was tested for a magnetic state.", "slab": "The slab was cut from the bulk crystal, with 3 trilayers, of which the lowest is held. Its back is bare and relaxed. Its cell has 72 O and 48 In, and one adsorbate on one side, which is 0.56 per nm².", "search": "The learned potential PET-MAD with D3 and another learned potential proposed poses from 240 starts and 48 further moves. DFT took a few steps in 10 trials, and went on to relax 4. The search was for the whole molecule, and didn't look for its reactions, whose products may lie much lower. Starts were put in contact, so a barrier may lie between the gas and a structure here.", "known_errors": "Against 25 measured energies of small molecules on bare MgO, TiO₂ and ZnO, r²SCAN+rVV10 passed our check. It missed them by 0.12 eV on average (20% of their mean), always binding too strongly, and changes between like cases by 0.08 eV (23%). The other methods' errors in the energies were 9% in rev-vdW-DF2, 17% in RPBE-D3, 24% in HSE06-D3 and 19% in ωB97M-V. None of those adsorbates had F, so this case counts as unchecked. In 76 adsorptions of molecules on silicon and, less often, its oxide and nitride, mostly weak ones, the mean differences from our values corrected to CCSD(T) were 8% (0.05 eV) for r²SCAN+rVV10, 10% for rev-vdW-DF2, 12% for ωB97M-V, 15% for RPBE-D3 and 17% for HSE06-D3. In 70 random cases, two searches that were at least as thorough as this one differed by over 0.05 eV in five (by up to 1.2 eV, or about 50%), and in a sixth only one of them found a minimum with the molecule whole. So a lower structure is missed in a few per cent or more. In 25 cases, 1.3 to 2 times the area moved the energy by 0.02 eV on average (1%), and 0.19 at most. In 27 cases on nine crystalline faces, a slab half as thick again moved it by 0.01 eV on average (1%) and 0.08 at most, but on rutile TiO₂(110) the thickness moved it by up to 0.3 eV (12%).", "adsorption_energy_eV": {"r²SCAN+rVV10": -0.63, "rev-vdW-DF2": -0.37, "RPBE-D3": -0.26, "HSE06-D3": -0.47, "ωB97M-V": -0.62}, "agreement": "The 5 functionals agree on the sign. They span 0.37 eV, or 59% of r²SCAN+rVV10's value.", "log10_of_the_desorption_rate_per_s": {"about": "Only an estimate, which takes the binding energy for the barrier. Its prefactor of 1e16 per second is assumed, and could be off by two or three powers of ten. Each 0.1 eV of error in the energy is about another, and r²SCAN+rVV10 mostly binds too strongly, so the true rate is probably higher, and may lie outside the range. A reaction may come first.", "150 °C": {"r²SCAN+rVV10": 8, "range_over_the_functionals": [8, 13]}, "300 °C": {"r²SCAN+rVV10": 10, "range_over_the_functionals": [10, 14]}}, "in_r²SCAN+rVV10": {"geometry": {"about": "A bond here is a distance within 0.4 Å of the sum of two covalent radii, or 0.3 Å with H.", "binding": "No atom of it is within bonding distance of the surface, and it has no ordinary hydrogen bond.", "pair_that_comes_nearest_to_a_bond_ang": {"adsorbate F to surface In": 2.83}, "height_of_its_lowest_F_over_the_outermost_O_ang": 0.94, "its_most_changed_bonds_free_and_adsorbed_ang": {"C–F": [[1.331, 1.347], [1.34, 1.354], [1.34, 1.328], [1.331, 1.343]]}, "largest_move_in_the_slab_but_for_H_ang": {"O": 0.02}, "shortest_distance_to_its_periodic_images_ang": 10.35}, "parts_of_the_energy_eV": {"straining_the_slab": 0.0, "straining_the_adsorbate": 0.03, "joining_the_two_in_those_shapes": -0.66}, "rVV10's_term_within_the_whole_eV": -0.39, "bader_charges_e": {"net_on_the_adsorbate's_atoms": -0.04}, "dipole_of_the_free_adsorbate_debye": 0.0, "shift_of_the_vacuum_level_on_adsorption_eV": -0.31, "structure": {"about": "In Å, from the slab's nearest atom, with z along the outward normal.", "cell_ang": [[14.324, 0.0, 0.0], [-7.162, 12.405, 0.0], [0.0, 0.0, 29.0]], "adsorbate": ["F -2.70 0.62 5.25", "C -2.18 0.88 4.05", "F -3.11 0.76 3.10", "C -0.86 0.07 3.73", "F -0.43 -0.68 4.73", "F -0.95 -0.67 2.61", "C -0.08 1.42 3.56", "F 0.27 1.67 2.28", "F 0.97 1.57 4.35", "C -1.36 2.23 3.98", "F -1.25 2.84 5.16", "F -1.79 3.10 3.05"], "nearest_atoms_of_the_slab": ["In 0.00 0.00 0.00", "In -2.20 3.39 0.23", "O -3.98 2.50 0.81", "O 1.41 1.58 -0.53", "In 1.81 3.50 0.37", "O -0.54 -2.14 -0.06", "O -1.74 1.16 -0.05", "In -3.86 0.57 0.00", "O 1.72 -0.86 0.83", "O 3.30 2.36 1.34", "O -2.27 5.45 0.87", "O -0.21 3.99 -0.26", "In 3.27 0.51 0.24", "In -2.42 -3.06 0.00"]}}, "orbital_levels_from_the_vacuum_eV": {"about": "A thin slab's edges differ from a thick crystal's, and may be those of either face. An empty level within 1.2 eV of the vacuum is left out.", "r²SCAN+rVV10": {"clean_slab_over_the_whole_zone": {"highest_filled": -6.5, "lowest_empty": -5.09}, "free_adsorbate": {"highest_filled": -8.22, "lowest_empty": -1.9}, "with_the_adsorbate_on_the_mesh": {"highest_filled": -6.21, "lowest_empty": -4.77, "shares_of_those_on_the_adsorbate": [0.0, 0.02]}}, "HSE06": {"clean_slab_over_the_whole_zone": {"highest_filled": -7.18, "lowest_empty": -4.79}, "free_adsorbate": {"highest_filled": -9.23, "lowest_empty": -1.52}, "with_the_adsorbate_on_the_mesh": {"highest_filled": -6.9, "lowest_empty": -4.49, "shares_of_those_on_the_adsorbate": [0.0, 0.02]}}}, "runs_below": "They are those on the slab with its adsorbate, and any that ran out of memory. The references' had like inputs, and are left out with their warnings. The first steps were stopped after six on purpose, which the DFT code can call a failure.", "run_times": ["relaxations with a learned potential, and not DFT (132 atoms): 32 s on one shared H100.", "search for poses with the learned potential PET-MAD-S 1.6.0 and D3 (132 atoms): 1,163 s on 16 vCPUs (AMD EPYC).", "r²SCAN+rVV10 first steps from several poses in the DFT code, 3 runs (132 atoms): 228 to 536 s each on 8 vCPUs (AMD EPYC).", "r²SCAN+rVV10 relaxation, 4 runs (132 atoms): 44 to 131 s each on 8 vCPUs (AMD EPYC, Intel Xeon).", "r²SCAN+rVV10 single point, 2 runs (132 atoms): 194 to 205 s each on 16 vCPUs (Intel Xeon).", "rev-vdW-DF2 and RPBE single points (132 atoms): 68 s on 8 vCPUs (AMD EPYC).", "HSE06 single point (132 atoms): 488 s on 8 vCPUs (AMD EPYC).", "run in the DFT code that needed more memory: 1,747 s on 8 vCPUs (Intel Xeon).", "ωB97M-V single point (132 atoms): 958 s on 16 vCPUs (AMD EPYC)."]}